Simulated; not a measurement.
{"fragment": "Ni(CH2CHCH2)2", "formula": "NiC6H10", "covered_by": "I*, 6 in the cell, or 5.2 a nm²", "face": "NiSi₂(111)", "about": "Part of a network of reactions for the thermal atomic layer deposition of NiSi2 on itself. The slab was cut from the crystal at rev-vdW-DF2's lattice (a = 5.437 Å), and is 10.9 Å thick, with its lowest 50% of atoms held and Si outermost. In rev-vdW-DF2 it had the lowest surface energy of 18 endings of 9 low-index faces that aren't polar, each in its smallest cell, at chemical potentials midway between those of the film's equilibria with its two neighbouring solids. In rev-vdW-DF2's tests of this slab with Cl, CO and an adatom, a finer k-mesh than the energies' moved an energy of adsorption by up to 0.02 eV (2.5%), a wider cell (where the site was the same) by 0.009 eV (1.1%), and more held layers by 0.01 eV (1.2%), where the percentages are of those energies' mean size.", "method": "Plane-wave PAW DFT in our DFT code. rev-vdW-DF2 made the structures and vibrations, from starts that learned potentials proposed, and r²SCAN+rVV10, optB88-vdW and RPBE are single points on those structures. optB88-vdW is close kin to rev-vdW-DF2, so their agreement shows little. RPBE has no dispersion, so it binds large fragments too weakly, to the slab and to each other. A star marks what is adsorbed. Energies are electronic, with no zero-point energy unless they say so. PET-MAD ran with D3 dispersion. The slab is Ni36Si72, with its lowest 54 atoms held, in a cell of 1.15 nm² by 27.5 Å, with a dipole correction. Its k-mesh is 2×2 shifted for structures and 3×3 shifted for energies, which are extrapolated from a Gaussian smearing of 0.2 eV. Each energy had a search for lower electronic states. rev-vdW-DF2's also tested for a magnet, and the other methods have spin only where it found one. In a bond or a structure the slab's atoms are marked (s) and the layer's (l), and z is from the slab's highest atom under the layer alone. Atoms count as bonded within 1.22 times the sum of their covalent radii plus 0.1 Å, and hollows of different stacking aren't told apart. Wavenumbers are with the slab held still, so by the reduced mass the stretch of a bond to one of its atoms is too low, by up to about half where that atom is much the lighter. The layer is held still too, so the stretch of a heavy atom's bond to one of its light atoms can be several times too low. The layer's copies are spectators, and whatever the equation names is added to them. Every structure has that same count, which stay whole on the slab but are arranged anew, and its energy is taken against the layer alone, as its own search arranged it, which needn't be the lowest way. What is added can squeeze the spectators into the rest of a small cell, which can cost more than on a wide face at this coverage. Only a metal atom that is added, bare or in a complex, may bond to spectators, and not if one of its ligands is their like. Any other bond to one counts as another species, and so as another step. Whether such a layer would form, or last at a process's temperature, isn't tested here.", "the_layer_alone_in_rev-vdW-DF2": {"copies_by_their_bonds": {"I to 1 Si": 6}}, "known_errors": ["Against 9 binding energies of H, O and small molecules on Ru, Rh and Ir, derived from measurements, the mean absolute error was 0.33 eV (29% of the mean size) in rev-vdW-DF2, 0.49 (43%) in r²SCAN+rVV10, 0.33 (29%) in optB88-vdW and 0.29 (25%) in RPBE. In rev-vdW-DF2, all of them were too strong. RPBE's error is mostly that of NH₃ and two alkanes, which it binds too weakly or not at all. In rev-vdW-DF2, 7 differences between them of over 0.2 eV (0.61 on average) were 25% off, and 100% had the right sign. So rev-vdW-DF2 missed our pass mark (0.2 eV and 25%, with differences under 50% off and 85% right in sign). Trends between faces are barely tested. No measured case had a halogen, a precursor or a large ligand, or was on Mo or a compound.", "In all 26 whole reactions that were checked against tabulated enthalpies (of metal halides, carbonyls and RuO₄), all four methods put the way from the gaseous precursor to the film too far uphill, by a mean 1.6 to 1.9 eV a molecule (47% to 57% of the mean size). Their spread doesn't show this error, and how it's shared among the steps is unknown.", "That check is of clean faces. Among spectators only two values were checked, water's binding among O on Ru and CO's barrier to burning among O on Rh (with 0.44 of a layer, against the measured 0.5), and the mean absolute error was 0.18 eV (20% of the mean size) in rev-vdW-DF2, 0.33 (37%) in r²SCAN+rVV10, 0.18 (21%) in optB88-vdW and 0.27 (30%) in RPBE. These are too few for a pass.", "A lower arrangement may exist. A fragment that is no step's reactant has seldom had such a start.", "Of 161 random states and tops on covered faces, a search twice as long from another seed found one lower by over 0.1 eV for 29 (18%), by 1.12 eV at most, and only a higher one for 25. It found one for 1 of the 2 that had none.", "In 14 random cases with no spin in the narrower cells, VASP's r²SCAN+rVV10 gave the saddles' heights over their two ends within 0.008 eV of this program's on average (1.0% of their mean size), and 0.04 eV at worst."], "search": "The learned potential PET-MAD relaxed 56 starts, and then 32 changes to the lowest. The starts brought the free molecule down onto the layer or into a hole in it, or took its poses from the clean face, so a lower form may lie behind a barrier. Some were set aside, as two spectators came within bonding distance (3 starts). Another learned potential relaxed the lowest again. DFT relaxed 3 of the proposed structures. The given state is from one that was taken from the path of a step.", "reaction": "Ni(CH2CHCH2)2(g) → Ni(CH2CHCH2)2*", "its_energy_eV": {"covered": {"rev-vdW-DF2": -1.89, "r²SCAN+rVV10": -2.2, "optB88-vdW": -1.94, "RPBE": 0.44, "range": "2.64 eV, 163% of their mean size (0.31 eV without RPBE)", "signs": "differ, but only by RPBE's"}, "clean": {"rev-vdW-DF2": -2.9, "r²SCAN+rVV10": -3.17, "optB88-vdW": -2.99, "RPBE": -1.52}}, "rise_from_the_clean_face_eV": {"rev-vdW-DF2": 1.01, "r²SCAN+rVV10": 0.98, "optB88-vdW": 1.05, "RPBE": 1.96, "range": "0.98 eV, 78% of their mean size (0.07 eV without RPBE)", "signs": "agree"}, "entrance": "PET-MAD pressed the molecule through the layer onto the slab and lifted it off in several ways, and DFT relaxed only the highest point of the lowest one or two, with the height of its centre held and springs that keep its bonds from stretching far, which can raise it. A point whose layer then moved by over 0.8 Å is passed over, so the easiest way in may be lower. It lay 3.5 Å from the slab, and at -0.44 eV against the free molecule in rev-vdW-DF2. So no clear barrier over the gas was seen, but the potential may hide one further in. The layer moved by up to 0.6 Å in that relaxation, so a point further in may lie higher.", "in_rev-vdW-DF2": {"bonded": "Ni to 1 Si; C to 1 Si (×2); Ni to a spectator's I", "bonded_on_the_clean_face": "Ni to 1 Ni and 2 Si; C to 1 Si (×2)", "bonds_to_the_slab_Å": {"Ni1–Si(s)": [2.25], "C7–Si(s)": [1.89], "C10–Si(s)": [1.91]}, "own_bonds_Å": {"Ni1–C2": 2.11, "Ni1–C5": 2.13, "C2–C5": 1.38, "C5–C7": 1.49, "Ni1–C13": 2.14, "C10–C13": 1.5, "Ni1–C15": 2.08, "C13–C15": 1.39}, "bader_charge_e": -1.12, "bader_charges_e": {"Ni1": 0.24, "C2": -0.1, "C5": -0.09, "C7": -0.66, "C10": -0.65, "C13": -0.1, "C15": -0.1}, "work_function_eV": {"the_layer_alone": 5.11, "with_it": 4.66}, "to_the_nearest_spectators_Å": ["Ni1–I(l) 2.72", "H14–I(l) 2.63", "H6–I(l) 2.67"], "structure_Å": "Ni1 0.00 0.00 1.84; C2 1.45 -0.25 3.36; H3 1.11 -0.98 4.09; H4 1.66 0.75 3.74; C5 2.00 -0.64 2.16; H6 2.56 0.13 1.63; C7 2.35 -2.04 1.78; H8 3.36 -2.28 2.16; H9 1.65 -2.79 2.18; C10 -2.99 1.11 1.80; H11 -3.36 0.14 2.18; H12 -3.63 1.90 2.24; C13 -1.58 1.41 2.17; H14 -1.21 2.32 1.72; C15 -0.94 1.07 3.36; H16 -1.40 0.38 4.07; H17 -0.21 1.76 3.77; Si(s) 0.50 1.24 0.04; Si(s) 2.42 -2.15 -0.10; Si(s) -3.30 1.20 -0.08; I(l) -1.40 -2.22 2.54; I(l) -1.51 4.84 2.43; I(l) 4.84 1.26 2.45"}, "run_times": ["a search for a fragment's layers with the learned potential PET-MAD (119 atoms): 1,634 s on 16 vCPUs (AMD EPYC).", "anneals by molecular dynamics, and relaxations with a learned potential, and not DFT (114 atoms): 97 s on one shared H100.", "relaxations with a learned potential, and not DFT, 2 runs (114 to 131 atoms): 1 to 3 s each on one shared H100.", "rev-vdW-DF2 relaxation of a slab in our DFT code, 7 runs (114 to 131 atoms): 87 to 322 s each on 16 vCPUs (AMD EPYC, Intel Xeon).", "rev-vdW-DF2 single point on a slab in our DFT code, with a search for lower electronic states, 7 runs (114 to 131 atoms): 35 to 1,177 s each on 16 vCPUs (AMD EPYC, Intel Xeon).", "a search for a fragment's poses with the learned potential PET-MAD (125 atoms): 778 s on 16 vCPUs (AMD EPYC).", "a search for a fragment's poses among spectators with the learned potential PET-MAD (131 atoms): 2,453 s on 16 vCPUs (Intel Xeon).", "r²SCAN+rVV10 single point on a slab in our DFT code, with a search for lower electronic states, 4 runs (114 to 131 atoms): 178 to 804 s each on 16 vCPUs (AMD EPYC, Intel Xeon).", "optB88-vdW single point on a slab in our DFT code, with a search for lower electronic states, 4 runs (114 to 131 atoms): 55 to 124 s each on 16 vCPUs (AMD EPYC).", "RPBE single point on a slab in our DFT code, with a search for lower electronic states, 4 runs (114 to 131 atoms): 63 to 138 s each on 16 vCPUs (AMD EPYC, Intel Xeon).", "rev-vdW-DF2 force constants of an adsorbate by finite differences in our DFT code, 3 runs (131 atoms): 553 to 648 s each on 16 vCPUs (AMD EPYC).", "rev-vdW-DF2 relaxation with a molecule's height held in our DFT code, with the learned potential PET-MAD choosing the steps, 2 runs (131 atoms): 517 to 1,280 s each on 16 vCPUs (Intel Xeon)."]}